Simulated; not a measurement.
{"formula": "LaY14Sc", "space_group": "P4/mmm", "property": "a calculation that gave no result", "of": {"calculation": "magnetocrystalline anisotropy", "settings": {"functional": "r2SCAN", "self-consistent": false}}, "method": {"name": "magnetocrystalline anisotropy, for the crystal as relaxed in r²SCAN", "program": "dft"}, "notes": ["The remaining notes are on the crystal's structure and ground state.", "r²SCAN can give a metal moments that are too large, or that the real one lacks, and can choose the wrong order."], "structure": {"cell": {"a": 7.24, "c": 10.154}, "sites": [["La", "1a", 0, 0, 0], ["Y", "1b", 0, 0, 0.5], ["Y", "1d", 0.5, 0.5, 0.5], ["Y", "2e", 0, 0.5, 0.5], ["Y", "2f", 0, 0.5, 0], ["Y", "8r", 0.2536, 0.2536, 0.2477], ["Sc", "1c", 0.5, 0.5, 0]], "relaxed_in": "r²SCAN", "starting_structure": "a calculated one from the Alexandria database"}, "ground_state": {"method": "r²SCAN", "program": "dft", "energy_above_hull_meV_per_atom": 84, "magnetic_order": "ferrimagnetic"}, "notes_on_the_results": {"notes": ["The anisotropy is not settled, since the spins' response to spin–orbit coupling could not be solved."]}, "run_times": {"this_calculation": ["r²SCAN single point with force-theorem magnetic anisotropy, stopped by an error, 2 runs (16 atoms, 72 k-points, spin-polarised): 2.2 to 6.6 min each on 16 vCPUs (AMD EPYC)."]}}